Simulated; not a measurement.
{"formula": "Fe3Sn2", "space_group": "R-3m", "property": "Mössbauer parameters", "of": {"nucleus": "119Sn"}, "method": {"name": "r²SCAN", "program": "dft", "known_error": "In our tests its isomer shifts missed 27 measured ones by 0.12 mm/s on average, and its splittings were typically a quarter off, and too large for tin(II)."}, "notes": ["The parameters are for atoms at rest. The splitting has the sign of eQVzz, for the excited nucleus's tabulated quadrupole moment Q of −132 mb (Stone, IAEA, INDC(NDS)-0833, 2021). A site's number counts its element's sites in the structure's order.", "The hyperfine field rests on the calculated magnetic order, leaves out its orbital and dipolar parts, and isn't given as a value. At Sb in Pd₂MnSb it was 15% too large (Phys. Rev. C 13, OSTI 7362589).", "The isomer shift is against CaSnO₃ or SnO₂, from the density at the nucleus by a straight line that is fitted to measured shifts. How well it ranks similar crystals hasn't been tested.", "Spin–orbit coupling is left out, which can move the gradients at and beside Sn. In our tests it moved some heavy elements' by next to nothing, and Bi's in Bi₂Se₃ by over half.", "The gradients are those of the magnetic state, whose order, uneven filling of the orbitals or slight distortion can give a site a gradient or an asymmetry that the structure's symmetry forbids.", "The remaining notes are on the crystal's structure and ground state.", "r²SCAN puts the magnetic metals Cr, Fe and Co too low in energy beside many of their compounds, so one that has been made can seem unstable, most of all where that element is among its competing phases. r²SCAN puts grey tin, the reference for Sn, about 0.1 eV per atom too far below white tin, the metal (against the real difference in Mehl et al., arXiv:2010.07168). So a metal's formation energy can be about 0.1 eV too high for each Sn atom, as our fit to measured intermetallics also finds, with a wide scatter. That changes its energy above the hull only where elemental Sn is a competing phase.", "r²SCAN can give a metal moments that are too large, or that the real one lacks, and can choose the wrong order."], "caution": "The crystal's structure or ground state is in some doubt; see the notes after the results.", "structure": {"cell": {"a": 5.326, "c": 20.006}, "sites": [["Fe", "18h", 0.1598, 0.8402, 0.4469], ["Sn", "6c", 0, 0, 0.1043], ["Sn", "6c", 0, 0, 0.3303]], "relaxed_in": "r²SCAN", "starting_structure": "a calculated one from the Materials Project"}, "values": {"sites": {"Sn1": {"isomer_shift_mm_per_s": 1.78, "quadrupole_splitting_mm_per_s": -1.49, "Vzz_1e21_V_per_m2": 18.0, "asymmetry": 0, "Vzz_axis": "along c", "contact_hyperfine_field_T": null}, "Sn2": {"isomer_shift_mm_per_s": 1.88, "quadrupole_splitting_mm_per_s": 1.68, "Vzz_1e21_V_per_m2": -20.3, "asymmetry": 0, "Vzz_axis": "along c", "contact_hyperfine_field_T": null}}, "mean_isomer_shift_mm_per_s": 1.83}, "ground_state": {"method": "r²SCAN", "program": "dft", "energy_above_hull_meV_per_atom": 70, "magnetic_order": "ferromagnetic"}, "notes_on_the_results": {"notes": ["At Sn1 the calculation gives a contact hyperfine field of +16.7 T, counted as positive along the crystal's net spin moment.", "At Sn2 the calculation gives a contact hyperfine field of +6.0 T, counted as positive along the crystal's net spin moment.", "By Löwdin's projections, Sn1's valence shell holds 1.53 s and 3.07 p electrons, of which the p orbital along the axis of Vzz holds 0.91 electrons, and the two across it 1.08 each on average; Sn2's valence shell holds 1.50 s and 2.93 p electrons, of which the p orbital along the axis of Vzz holds 1.18 electrons, and the two across it 0.87 each on average. These counts move charge from anions to cations, so they compare only between sites with like neighbours, and to about 0.03 electron. They can explain a change of tens of percent in a gradient, but no smaller one. In a few test crystals an s electron was worth about +3.6 mm/s of shift, and a p electron −0.4.", "The remaining notes are on the crystal's structure and ground state.", "Learned potentials relaxed some other structures of this formula and put them higher, and DFT didn't calculate them, so one may still be lower."]}, "run_times": {"this_property": ["r²SCAN single point with electric field gradients, 2 runs (10 atoms, spin-polarised): 32 s (1,372 k-points) and 60 s (2,560 k-points) on 16 vCPUs (AMD EPYC).", "r²SCAN single point (10 atoms, 784 k-points, spin-polarised): 25 s on 16 vCPUs (AMD EPYC).", "Together these used 31 vCPU-minutes."]}}